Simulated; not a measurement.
{"formula": "Zr8CO3", "space_group": "C2/m", "property": "orbital make-up of the electronic states", "method": {"name": "r²SCAN, with Löwdin's projections of the states", "program": "our DFT code", "known_error": "In our tests on 61 crystals, our DFT code and VASP agreed within 0.05 eV on a centre and 1 point on a share nine times in ten, but another choice of orbitals often changes a share by 10 to 60% of itself, and typically moves a centre by 0.1 eV, or by 0.3 for an early metal's d and 0.7 for a metal's p."}, "notes": ["Our DFT code projects the states on free atoms' orbitals, made orthogonal by Löwdin's method, and our own script averages over energy, so counts and shares are approximate.", "A shell's centre is the mean energy of the middle 80% of its filled states, over all its element's atoms, and its marks are the means around their 10% and 90% points. Its count includes its share of the bonds, so a formally empty shell has one too.", "What a shell has below the lowest energy that is counted, as in the 2s bands of N, O and F, is left out, so its count can be short.", "Energies are from the Fermi level, and states are counted down to −12 eV. A shell may have gaps between its marks, so its centre is a mean and needn't be a level. Weight in a distant band can pull a mark far out, and the centre too.", "Densities of states are of both spins, and are converged to about 5%, except beside narrow peaks and in dips. Those at the Fermi level are averaged over about 0.1 eV, so beside a steep edge they take in its tail.", "The rest of the states lies in shells that aren't named, such as most elements' outer s, or in no orbital, as between the atoms. Most metals' empty p shells aren't projected on, so their neighbours' counts and shares take in part of that weight."], "structure": {"cell": {"a": 10.484, "b": 6.582, "c": 7.734, "beta": 132.49}, "sites": [["Zr", "4i", 0.0388, 0, 0.3293], ["Zr", "4i", 0.4631, 0, 0.6664], ["Zr", "8j", 0.2071, 0.2469, 0.1643], ["C", "2a", 0, 0, 0], ["O", "2b", 0, 0.5, 0], ["O", "4f", 0.25, 0.25, 0.5]], "relaxed_in": "r²SCAN", "starting_structure": "a calculated one from the Alexandria database"}, "values": {"filled_shells": {"Zr 4d": {"electrons_per_atom": 2.8, "centre_eV": -1.8, "lower_mark_eV": -6.4, "upper_mark_eV": -0.3}, "C 2p": {"electrons_per_atom": 3.3, "centre_eV": -3.52, "lower_mark_eV": -4.0, "upper_mark_eV": -1.5}, "O 2p": {"electrons_per_atom": 4.9, "centre_eV": -6.76, "lower_mark_eV": -7.2, "upper_mark_eV": -5.5}}, "states_at_the_fermi_level_per_eV_per_atom": 0.59, "mean_states_per_eV_per_atom_in_ranges_from_the_fermi_level": {"−1.5 to 0 eV": 0.91, "−0.3 to 0 eV": 0.88, "0 to 0.3 eV": 0.34, "0 to 1.5 eV": 0.4}, "shares_at_the_fermi_level_percent": {"Zr 4d": 82, "C 2p": 3, "O 2p": 3, "the rest": 12}, "states_at_the_fermi_level_per_eV_per_atom_of_its_element": {"Zr 4d": 0.73, "C 2p": 0.23, "O 2p": 0.071}}, "ground_state": {"method": "r²SCAN", "program": "our DFT code", "energy_above_hull_meV_per_atom": 68, "magnetic_order": "none"}, "notes_on_the_results": {"notes": ["Within 1.5 eV of the Fermi level the density of states, per eV and atom and averaged over about 0.1 eV, is highest (1.27) at −0.95 eV. It stays above half of that from −1.33 to −0.03 eV. Within 1.5 eV of the Fermi level it is lowest (0.24) at +0.45 eV."]}, "run_times": {"this_property": ["Our DFT code, r²SCAN single point with density of states (12 atoms, 7×7×7 k-mesh, 13×13×13 k-mesh for the density of states): 48 s on 16 vCPUs (AMD EPYC)."]}}